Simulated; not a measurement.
{"step": "Al(acac)Cl2* → AlCl2* + acac*", "abbreviations": {"acac": "acetylacetonate, C5H7O2"}, "face": "θ-CuAl₂(101)", "about": "Part of a network of reactions for the thermal atomic layer deposition of CuAl2 on itself. The slab was cut from the crystal at rev-vdW-DF2's lattice (a = 6.044, c = 4.870 Å), and is 6.3 Å thick, with its lowest 42% of atoms held and Al and Cu outermost. In rev-vdW-DF2 its surface energy is 20% above that of the lowest face that was tried, (001), at chemical potentials midway between those of the film's equilibria with its two neighbouring solids. In rev-vdW-DF2's tests of this slab with Cl, CO and an adatom, a finer k-mesh than the energies' moved an energy of adsorption by up to 0.03 eV (2.5%), a wider cell (where the site was the same) by 0.01 eV (1.1%), and more held layers by 0.11 eV (10.4%), where the percentages are of those energies' mean size. By rev-vdW-DF2's static energies this ending would take up more Al even at the film's Al-poor limit, so a lone fragment here binds to a face that would probably be partly covered. The film is taken to be this form of the crystal, though it may grow in another, or be amorphous.", "method": "Plane-wave PAW DFT in our DFT code. rev-vdW-DF2 made the structures and vibrations, from starts that learned potentials proposed, and r²SCAN+rVV10, optB88-vdW and RPBE are single points on those structures. optB88-vdW is close kin to rev-vdW-DF2, so their agreement shows little, and RPBE has no dispersion, so it binds large fragments too weakly. A star marks what is adsorbed. Each fragment is alone in its cell on a clean face, where a film that grows is crowded and rough. Energies are electronic, with no zero-point energy unless they say so. The slab is Al64Cu32, with its lowest 40 atoms held, in a cell of 1.88 nm² by 25 Å, with a dipole correction. Its k-mesh is 2×2 shifted for structures and 2×2 shifted for energies, which are extrapolated from a Gaussian smearing of 0.2 eV. Each energy had a search for lower electronic states. rev-vdW-DF2's also tested for a magnet, and the other methods have spin only where it found one. Wavenumbers are with the slab held still, so by the reduced mass the stretch of a bond to one of its atoms is too low, by up to about half where that atom is much the lighter. Reactants and products are each at their lowest found, and apart, from runs that aren't among those timed here. Free molecules and solids were relaxed in rev-vdW-DF2 too, in cells and meshes of their own, and each method has one cutoff for them and the slab. Atoms count as bonded within 1.22 times the sum of their covalent radii plus 0.1 Å, and hollows of different stacking aren't told apart.", "search": "The learned potential PET-MAD began 32 scans, and refined the lowest, which it also tried at 24 other places. Another learned potential climbed from 32 copies of the lowest tops. DFT tried 1 of the lowest paths, and a lower one may exist. Moves between sites and conformers are taken to be faster than the step. One calculator jumped between all these structures, which is the likely cause of any warning on its trajectory's energy.", "known_errors": ["Against 15 barriers of small molecules on Ru, Rh, Ir and NiAl, derived from measurements (three are those of functionals that match molecular beams, one of them RPBE), the mean absolute error was 0.41 eV (46% of the mean size) in rev-vdW-DF2, 0.50 (55%) in r²SCAN+rVV10, 0.35 (39%) in optB88-vdW and 0.16 (18%) in RPBE. On average rev-vdW-DF2 put the 7 from the gas 0.56 eV (77%) too low, the 5 splittings on the surface 0.29 eV (31%) too low and the 3 recombinations 0.28 eV (22%) too high. In rev-vdW-DF2, 29 differences between them of over 0.2 eV (0.87 on average) were 58% off, and 86% had the right sign. So rev-vdW-DF2 missed our pass mark (0.2 eV and 25%, with differences under 50% off and 85% right in sign). RPBE met it. Trends between faces are barely tested. No measured case had a halogen, a precursor or a large ligand, or was on Mo or a silicide.", "In all 26 whole reactions that were checked against tabulated enthalpies (of metal halides, carbonyls and RuO₄), all four methods put the way from the gaseous precursor to the film too far uphill, by a mean 1.6 to 1.9 eV a molecule (47% to 57% of the mean size). Their spread doesn't show this error, and how it's shared among the steps is unknown.", "A random 162 steps were searched again on PET-MAD alone, about three times as hard and from another seed. In rev-vdW-DF2 its top was over 0.1 eV lower (about 14% of a typical barrier) in 24, and that much higher in 11. Only 10 of the lower ones were converged saddles that lead to the products, and those were at most 0.5 eV lower.", "As a test of the program alone, VASP made r²SCAN+rVV10 single points on the same structures for 1099 steps of smaller fragments without spin. Its barriers differed from our DFT code's by a mean 0.004 eV (0.6% of their mean size), and by at most 0.03."], "outcome": "The top is a saddle that was converged on DFT's forces, with a negative curvature along its mode. DFT relaxations from its two sides gave the structures before and after it. Those could stop at 0.05 eV/Å, so either may be a shelf and no true minimum. It's the highest point of a path of several stages, not all of which DFT followed. The reactants are still whole on both sides of this saddle, so it only changes how they're bound. A further search went on from there towards the products, and its top lies 0.15 eV lower in rev-vdW-DF2.", "top_above_the_reactants_eV": {"rev-vdW-DF2": 0.37, "r²SCAN+rVV10": 0.33, "optB88-vdW": 0.41, "RPBE": -0.14, "range": "0.55 eV, 176% of their mean size (0.08 eV without RPBE)"}, "top_above_the_free_molecule_eV": {"rev-vdW-DF2": -0.73, "r²SCAN+rVV10": -0.89, "optB88-vdW": -0.85, "RPBE": 0.55, "range": "1.44 eV, 191% of their mean size (0.16 eV without RPBE)", "signs": "differ, but only by RPBE's"}, "reaction_energy_eV": {"rev-vdW-DF2": 0.37, "r²SCAN+rVV10": 0.37, "optB88-vdW": 0.44, "RPBE": -0.19, "range": "0.63 eV, 184% of their mean size (0.07 eV without RPBE)", "signs": "differ, but only by RPBE's"}, "rates": {"about": "By transition-state theory, at kT/h over the highest in free energy of the top and the two sides, with no tunnelling, diffusion or count of equivalent paths. Where two fragments meet, a constant is per site, and is to be multiplied by both coverages. The adsorbate's atoms vibrate harmonically on a rigid slab, with imaginary modes and those under 50 cm⁻¹ raised to that, which understates the entropy of what is loosely bound.", "°C": [200, 300, 400], "forward": {"rev-vdW-DF2_zero_point_change_to_the_top_eV": -0.01, "rev-vdW-DF2_prefactor_over_the_top_at_300_°C_per_s": "3.3e+14", "log10_rate_constant_per_s": {"rev-vdW-DF2": [10.6, 11.4, 11.9], "r²SCAN+rVV10": [11.0, 11.7, 12.2], "optB88-vdW": [10.3, 11.1, 11.7], "RPBE": [13.0, 13.1, 13.1], "range": [2.7, 2.0, 1.4], "range_without_RPBE": [0.7, 0.6, 0.5]}}, "backward": {"rev-vdW-DF2_zero_point_change_to_the_top_eV": 0.0, "rev-vdW-DF2_prefactor_over_the_top_at_300_°C_per_s": "1.4e+12", "log10_rate_constant_per_s": {"rev-vdW-DF2": [12.1, 12.1, 12.1], "r²SCAN+rVV10": [12.6, 12.5, 12.5], "optB88-vdW": [12.5, 12.5, 12.4], "RPBE": [8.5, 8.9, 9.2], "range": [4.1, 3.6, 3.3], "range_without_RPBE": [0.5, 0.4, 0.4]}}, "from_the_gas": {"about": "Of an ideal gas that is trapped at every collision, and then either leaves or takes this step, on 15 sites a nm².", "collisions_per_site_and_s_at_10_Pa": [5800.0, 5200.0, 4800.0], "log10_chance_per_collision": {"rev-vdW-DF2": [0.0, 0.0, -0.1], "r²SCAN+rVV10": [0.0, 0.0, 0.0], "optB88-vdW": [0.0, 0.0, 0.0], "RPBE": [-14.1, -12.7, -11.6], "range": [14.1, 12.7, 11.6], "range_without_RPBE": [0.0, 0.0, 0.1]}}}, "in_rev-vdW-DF2": {"apart": {"Al(acac)Cl2*": "C to 1 Cu; O to 1 Al (×2)", "AlCl2*": "Al to 1 Al and 1 Cu; Cl to 1 Al", "acac*": "O to 1 Al (×2)"}, "along_the_path": {"before": {"eV_against_the_top_on_the_structures_mesh": -0.25, "parting_Al1–O7_Å": 1.84, "bonded": "Al to 1 Al and 1 Cu; O to 1 Al; Cl to 1 Al"}, "top": {"eV_against_the_top_on_the_structures_mesh": 0.0, "parting_Al1–O7_Å": 1.84, "bonded": "Al to 2 Al and 1 Cu; O to 1 Al"}, "after": {"eV_against_the_top_on_the_structures_mesh": -0.23, "parting_Al1–O7_Å": 1.99, "bonded": "Al to 1 Al and 1 Cu; O to 1 Al (×2)"}}, "at_the_top": {"bonds_to_the_slab_Å": {"Al1–Cu(s)": [2.39], "Al1–Al(s)": [3.01, 3.17], "O15–Al(s)": [1.82]}, "own_bonds_Å": {"C2–C6": 1.49, "Al1–O7": 1.84, "C6–O7": 1.31, "C6–C8": 1.39, "C8–C10": 1.41, "C10–C11": 1.49, "C10–O15": 1.3, "Al1–Cl16": 2.2, "Al1–Cl17": 2.15}, "bader_charge_e": -0.46, "bader_charges_e": {"Al1": 2.22, "C2": 0.01, "C6": 0.69, "O7": -1.37, "C8": -0.01, "C10": 0.72, "C11": 0.01, "O15": -1.35, "Cl16": -0.83, "Cl17": -0.82}, "work_function_eV": {"clean": 4.58, "with_it": 4.3}, "d_band_centre_of_the_bonded_atoms_when_clean_eV": -3.3, "largest_move_of_a_slab_atom_Å": 0.15, "wavenumbers_cm-1": "38i 29 36 38 55 64 69 93 111 112 135 145 151 176 218 232 257 345 391 407 466 479 520 529 621 637 796 928 941 996 1007 1011 1021 1175 1267 1327 1341 1348 1399 1407 1415 1423 1476 1536 2901 2919 2977 2984 3054 3057 3114", "structure_Å": "Al1 0.00 0.00 1.94; C2 2.80 -1.56 3.84; H3 3.67 -1.46 3.15; H4 2.56 -0.54 4.18; H5 3.08 -2.20 4.68; C6 1.66 -2.11 3.06; O7 1.22 -1.37 2.07; C8 1.06 -3.33 3.36; H9 1.41 -3.85 4.26; C10 -0.02 -3.90 2.67; C11 -0.75 -5.07 3.24; H12 -1.83 -4.86 3.23; H13 -0.59 -5.95 2.59; H14 -0.42 -5.31 4.26; O15 -0.43 -3.52 1.50; Cl16 1.07 1.84 2.52; Cl17 -1.51 -0.48 3.39; Cu(s) -0.60 -0.18 -0.36; Al(s) -0.09 -2.51 0.02; Al(s) -0.54 2.27 0.03"}}, "notes": ["Whatever has over nine atoms other than H is in a wider cell than the rest. Each energy is taken against its own cell's clean slab.", "In RPBE the reactant lies above the free molecule at this structure, so that method's rates here mean little.", "No barrier was sought between the gas and its adsorbed state.", "In r²SCAN+rVV10, optB88-vdW, RPBE the top lies below the reactants or the products, so the barrier is only the rise to the higher of those."], "run_times": ["a search for a fragment's poses with the learned potential PET-MAD (113 atoms): 967 s on 16 vCPUs (AMD EPYC).", "a search for a step's saddles with the learned potential PET-MAD, 2 runs (113 atoms): 1,190 to 3,058 s each on 16 vCPUs (AMD EPYC, Intel Xeon).", "rev-vdW-DF2 search for a saddle and its ends in our DFT code, with the learned potential PET-MAD choosing the steps, 2 runs (113 atoms): 925 to 1,380 s each on 16 vCPUs (AMD EPYC, Intel Xeon).", "rev-vdW-DF2 relaxation of a slab in our DFT code (96 atoms): 142 s on 16 vCPUs (Intel Xeon).", "rev-vdW-DF2 single point on a slab in our DFT code, with a search for lower electronic states, 3 runs (96 to 113 atoms): 40 to 200 s each on 16 vCPUs (AMD EPYC, Intel Xeon).", "r²SCAN+rVV10 single point on a slab in our DFT code, with a search for lower electronic states, 2 runs (96 to 113 atoms): 136 to 173 s each on 16 vCPUs (Intel Xeon).", "optB88-vdW single point on a slab in our DFT code, with a search for lower electronic states, 2 runs (96 to 113 atoms): 31 to 60 s each on 16 vCPUs (AMD EPYC, Intel Xeon).", "RPBE single point on a slab in our DFT code, with a search for lower electronic states, 2 runs (96 to 113 atoms): 27 to 45 s each on 16 vCPUs (AMD EPYC).", "searches for saddles and their ends with a learned potential, and not DFT (113 atoms): 23 s on one shared H100.", "rev-vdW-DF2 force constants of an adsorbate by finite differences in our DFT code, 3 runs (113 atoms): 1,210 to 2,374 s each on 16 vCPUs (AMD EPYC, Intel Xeon)."]}